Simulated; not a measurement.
{"formula": "SrBi(BF4)F6", "space_group": "P2_1/c", "property": "relaxed structure and formation energy", "method": {"name": "r²SCAN", "program": "dft", "known_error": "On oxides and halides in our tests, it missed measured formation enthalpies by 0.07 eV per atom and volumes by 1% on average. Its competing phases and elements may have used any of our builds. Put on one zero, their energies agreed within 0.13 meV per atom in nine of ten, but about one magnetic run in fifty ended in another state."}, "notes": ["A learned potential took the relaxation's first steps, and DFT finished it. No distortion of lower symmetry was looked for, except any that an order of spins or orbitals brings, so the crystal may be unstable against one.", "The values with spin–orbit coupling rest on a further run, with no atom moved. All the others leave it out. In our tests on four compounds of Pb, formation energies lay 0.12 eV per atom below measured enthalpies on average without the coupling, and 0.03 below with it.", "The hull is built from a list of measured and predicted phases of these elements, in the same method. Most of those were relaxed by a learned potential and then loosely by DFT, which in a few left the potential's cell as it was.", "Without spin–orbit coupling, which lowers free atoms of Tl, Pb, Bi and Po, the cohesive energy is too high.", "A label such as F1 counts that element's sites, in the structure's order.", "Our list of phases has no other structure of this formula, so none was compared.", "The gap of a halide in r²SCAN is typically 25 to 35% too narrow, by our tests."], "values": {"formation_energy_eV_per_atom": -2.922, "energy_above_hull_meV_per_atom": 0, "cohesive_energy_eV_per_atom": 4.39, "band_gap_eV": 3.48, "gap_is_direct": true, "least_direct_gap_eV": 3.48, "density_g_per_cm3": 4.24, "volume_Å3_per_atom": 14.97, "magnetic_order": "none", "formation_energy_with_spin_orbit_eV_per_atom": -2.881, "band_gap_with_spin_orbit_eV": 3.52, "least_direct_gap_with_spin_orbit_eV": 3.52, "dimensions_of_bonding": 3, "is_polar": false, "nearest_neighbours_Å": {"B–F": 1.4, "Bi–F": 1.97, "Sr–F": 2.46}, "neighbours": {"Sr": "9 F at 2.46 to 2.65 Å", "Bi": "6 F (1 at 1.97, 4 at 2.01 and 1 at 2.02 Å) [BiF₆ octahedron, angles 87 to 93°]", "B": "4 F at 1.40 Å", "F1, F2, F4 and F5": "1 B at 1.40 Å and 1 Sr at 2.46 to 2.51 Å", "F3, F6, F7, F9 and F10": "1 Bi at 2.01 to 2.02 Å and 1 Sr at 2.51 to 2.65 Å", "F8": "1 Bi at 1.97 Å"}, "lowest_mixture_of_other_formulas": [{"formula": "Sr(BF4)2", "space_group": "Pbca", "share_of_atoms": 0.423, "formation_energy_eV_per_atom": -3.481}, {"formula": "SrBiF7", "space_group": "P2_1/m", "share_of_atoms": 0.346, "formation_energy_eV_per_atom": -2.795, "structure_is_by_analogy": true}, {"formula": "BiF5", "space_group": "I4/m", "share_of_atoms": 0.231, "formation_energy_eV_per_atom": -1.941, "structure_is_from": "the Materials Project"}], "energy_above_that_mixture_meV_per_atom": -34}, "structure": {"cell": {"a": 8.761, "b": 10.22, "c": 8.697, "beta": 89.36}, "sites": [["Sr", "4e", 0.1883, 0.0293, 0.2542], ["Bi", "4e", 0.3209, 0.056, 0.7407], ["B", "4e", 0.0615, 0.747, 0.4991], ["F", "4e", -0.0045, 0.1664, 0.1171], ["F", "4e", 0.062, 0.1922, 0.4258], ["F", "4e", 0.0933, 0.0523, 0.7128], ["F", "4e", 0.1427, 0.6695, 0.6021], ["F", "4e", 0.1582, 0.6571, 0.938], ["F", "4e", 0.2868, 0.0672, 0.9698], ["F", "4e", 0.3206, 0.2476, 0.2333], ["F", "4e", 0.3347, 0.636, 0.2492], ["F", "4e", 0.3448, 0.0605, 0.5102], ["F", "4e", 0.4516, 0.5657, 0.7299]], "relaxed_in": "r²SCAN", "before_relaxation": {"source": "a guess, made by putting other elements into another crystal's structure, and relaxing or resizing it with learned potentials", "space_group": "P2_1/c", "cell": {"a": 8.927, "b": 10.056, "c": 8.884, "beta": 90.74}, "sites": [["Sr", "4e", 0.1928, 0.0271, 0.2604], ["Bi", "4e", 0.3195, 0.0513, 0.744], ["B", "4e", 0.0524, 0.745, 0.5005], ["F", "4e", 0.0098, 0.1641, 0.1118], ["F", "4e", 0.0638, 0.1914, 0.4232], ["F", "4e", 0.0954, 0.0496, 0.7147], ["F", "4e", 0.1359, 0.6659, 0.6001], ["F", "4e", 0.1466, 0.6595, 0.938], ["F", "4e", 0.2939, 0.0649, 0.9682], ["F", "4e", 0.3213, 0.2483, 0.2374], ["F", "4e", 0.3322, 0.6445, 0.2545], ["F", "4e", 0.3391, 0.055, 0.5179], ["F", "4e", 0.4551, 0.5612, 0.7341]]}}, "notes_on_the_results": {"notes": ["Through its 9 F, Sr shares corners with 5 Bi and 4 B. Through its 6 F, Bi shares corners with 5 Sr. Through its 4 F, B shares corners with 4 Sr.", "The formation energy is relative to fcc Sr (ferromagnetic in r²SCAN, unlike the real metal; the moments lower that metal by about 8 meV per Sr atom), rhombohedral Bi, α-rhombohedral B and F₂ molecules.", "The relaxed crystal is itself among the listed phases, one built by analogy with a form of BiCdBF₁₀.", "No moments survive from a start with parallel spins.", "The band gap is direct, at Γ. The valence bands are as high at the zone-boundary point k = (0.5, 0, 0), to within 0.01 eV. Here k is in the reciprocal axes of the conventional cell."]}, "run_times": {"relaxation_and_ground_state": ["The learned potential PET-MAD, first guess at the structure, which DFT may not use (52 atoms): 26 s on 4 vCPUs (AMD EPYC).", "r²SCAN single point, 2 runs (52 atoms): 22 s (16 k-points, spin-polarised) and 28 s (54 k-points) on 16 vCPUs (AMD EPYC).", "r²SCAN single point (52 atoms, 8 k-points): 29 s on 4 vCPUs (AMD EPYC).", "r²SCAN relaxation (52 atoms, 16 k-points, 5 steps): 21 s on 16 vCPUs (AMD EPYC).", "r²SCAN single point with band energies, 2 runs (52 atoms, 16 k-points): 20 s (bands at 10 k-points) and 51 s (bands at 60 k-points) on 16 vCPUs (AMD EPYC).", "r²SCAN+SOC single point with band energies (52 atoms, 8 k-points, bands at 13 k-points): 45 s on 16 vCPUs (AMD EPYC).", "Together these used 54 vCPU-minutes."]}}